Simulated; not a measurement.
{"formula": "TlScGeSe3", "space_group": "P2_1/m", "property": "refractive index and optical absorption", "method": {"name": "r²SCAN+rVV10 by independent particles, moved to HSE06's gap, without excitons, local fields, phonons or spin–orbit coupling", "program": "dft", "known_error": "In our tests on 54 crystals with direct gaps over 1.2 eV, it missed the refractive index measured below the gap by 3% on average, while Abbe numbers were about a quarter too high, and absorption near the edge was often only half the measured."}, "notes": ["If p, d or f levels of Tl form a band edge, spin–orbit coupling mixes them, which can brighten a weak or forbidden transition, though not one that parity forbids, and can shrink the spread between polarisations.", "The onsets share the error of HSE06's gap. In our tests on 150 semiconductors to which it gave 1 to 4 eV, HSE06 missed the measured gap by 0.3 eV on average, and was up to about 1 eV too narrow in ionic ones.", "Coordinates of k are in the reciprocal axes of the conventional cell.", "The remaining notes are on the crystal's structure and ground state.", "Without spin–orbit coupling, a narrow gap in r²SCAN+rVV10 of a compound of Sb, Te, Hg or Tl can be too wide as well as too narrow."], "caution": "Some of these results are doubtful; see the notes after them.", "structure": {"cell": {"a": 8.301, "b": 3.856, "c": 10.505, "beta": 108.2}, "sites": [["Tl", "2e", 0.2315, 0.25, 0.2735], ["Sc", "2e", 0.6336, 0.25, 0.1547], ["Ge", "2e", 0.1335, 0.25, 0.5579], ["Se", "2e", 0.1226, 0.25, 0.7894], ["Se", "2e", 0.6075, 0.25, 0.8952], ["Se", "2e", 0.6526, 0.25, 0.4194]], "relaxed_in": "r²SCAN+rVV10", "starting_structure": "a calculated one from the Open Quantum Materials Database"}, "values": {"refractive_index_at_long_wavelengths": 3.1, "electronic_permittivity": 9.63, "refractive_index_at_589_nm": 3.56, "refractive_index_at_589_nm_by_polarisation": {"at 52° from a": 3.35, "at 34° from c": 3.38, "along b": 3.95}, "birefringence_at_long_wavelengths": 0.361, "birefringence_at_589_nm": 0.602, "abbe_number": null, "onset_of_direct_absorption_at_1_per_μm_eV": 1.67, "onset_above_band_gap_eV": 0.31, "onset_of_direct_absorption_at_10_per_μm_eV": 2.0, "direct_absorption_at_589_nm_per_μm": 11, "efficiency_of_an_ideal_solar_cell_0.5_μm_thick_by_direct_absorption_percent": 22.5}, "ground_state": {"method": "r²SCAN+rVV10", "program": "dft", "energy_above_hull_meV_per_atom": 11, "magnetic_order": "none"}, "notes_on_the_results": {"notes": ["Every transition is moved up by 0.28 eV, which makes the least direct gap 1.66 eV, as in HSE06. The band gap in HSE06 is 1.36 eV, and without phonons nothing is absorbed between the two.", "The transition across r²SCAN+rVV10's least direct gap, at the zone-boundary point k = (0.5, 0, −0.5), is weak: its Kane energy 2|p|²/m is 0.52 eV, as a mean over polarisations. That is summed over the 2 transitions within about 0.03 eV of the lowest. The first transition at that point whose mean Kane energy is 1 eV or more lies 0.93 eV higher.", "Some polarisation reaches 1 per μm at 1.66 eV, and at 2.14 eV all of them do, a spread of 0.48 eV. The first polarisation lies nearly perpendicular to the bc plane and the last at 8° from c, 88° apart.", "Up to 9 eV, the mean ε₂, smoothed by 0.1 eV, has a peak of 14 at 3.6 eV.", "Light of 589 nm lies above the direct gap, so the index there is the real part of a complex one, which we haven't tested and which can change fast with the wavelength. The mean index rises by 0.1325 from 656 to 486 nm, for an Abbe number of 19.3, which doesn't count, since the crystal absorbs at or near those wavelengths.", "Sunlight (AM1.5G) offers 34.3 mA/cm² above the band gap of 1.36 eV, of which a film 500 nm thick on a mirror, with no reflection at its front, absorbs 23.2 by direct transitions. With only the radiative loss of a perfect absorber with that gap, a film's efficiency would be 22.5%."]}, "run_times": {"this_property": ["HSE06 single point with band energies (12 atoms, 48 k-points, bands at 8 k-points): 66 s on 16 vCPUs (Intel Xeon).", "r²SCAN+rVV10 single point with independent-particle optics (12 atoms, 48 k-points, 154 bands, k·p interpolation between the k-points): 1.7 min on 4 vCPUs (Intel Xeon).", "r²SCAN+rVV10 single point with independent-particle optics (12 atoms, 48 k-points, 1 k-point for the optics, 29 empty bands): 50 s on 4 vCPUs (Intel Xeon).", "Together these used 28 vCPU-minutes."]}}